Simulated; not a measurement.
{"formula": "InAs", "crystal": "InAs", "space_group": "F-43m", "property": "how much a point defect lowers the lattice thermal conductivity", "of": {"defect": "S on As's site", "site": "4c (0.25, 0.25, 0.25)", "charge": 1, "unpaired_electrons": 0, "guest's_distance_from_that_site_in_r²SCAN_Å": 0.0, "masses_amu": {"S": 32.1, "As": 74.9}, "1e20_per_cm3_as_percent_of_the_atoms": 0.29}, "series": ["Defects on As's site in InAs, at a charge of +1, as scatterers of heat", "S on As's site in InAs, at each charge, as a scatterer of heat", "S on As's site in different crystals, at a charge of +1, as a scatterer of heat"], "method": {"programs": "VASP 6.6.1 for the forces, phono3py 4.13 for three-phonon scattering and the Boltzmann equation, FourPhonon 1.3 for four-phonon scattering, and our own scripts for the sum over the three lowest branches, isotope scattering (by Tamura's formula), relaxations, force constants and T-matrix", "steps": ["The defect's spin and starting structure were taken from a separate search of ours in VASP, among several structures. By that search's energies in r²SCAN+rVV10, set against HSE06's band edges, this is its stable charge for Fermi levels from 0 to 0.42 eV above the valence-band top, in a gap of 0.43 eV.", "It was relaxed in r²SCAN in supercells of 64 and 216 sites, and from r²SCAN's structure in HSE06 and in PBEsol in 64, each at that method's own lattice constants, in a uniform background charge. Since one k-point can distort a defect in the small supercell, r²SCAN relaxed it there with 4 symmetric ones, and the force that one alone then leaves was taken out of the other two methods' relaxations. Its distances and stretching constants are given for the large supercell in r²SCAN, and for the small one in the other two.", "In each of those, force constants were calculated for the guest and its first neighbours, and for any far-moved or spin-bearing atoms and their neighbours, by moves of ±0.02 Å, with symmetry used for equivalent atoms. In r²SCAN's small supercell that was done for the nearest 17 atoms, out to about the second neighbours, and every method takes the outer ones' part from there. HSE06 and PBEsol take the change from the small supercell to the large one from r²SCAN. Further out, to about 12 Å, the change in the force constants comes from the defect's strain and the pure crystal's third-order constants.", "Each phonon's rate of scattering is the T-matrix's, which holds to all orders for one defect in an endless crystal (after Mingo and others, 2010). It's averaged over the defect's orientations, multiplied by the concentration, and added to the phonon's other rates. A rate that is given for a frequency is a weighted mean over the phonons within about 12% of it, each scaled to it as the fourth power (or within about 20% and as the square, for the pure crystal's). So near a sharp resonance it can be far from the rate at that very frequency. Mass and bonds interfere, so their separate parts don't add up to the whole. A resonance here is a frequency at which one scattering channel's phase shift rises through an odd multiple of π/2, where that channel scatters as strongly as it can. It may be sharp or very broad, and is counted only if the shift goes on by at least 0.1π before it falls back. The shifts are found with the crystal's spectrum smoothed over about 0.2% of its highest frequency, so a resonance that needs a sharper feature of that spectrum, such as a flat band's edge, isn't counted. In 200 tests on coarser grids of frequencies and wavevectors, 96% gave the same result within 3%. In the others the lowest resonance moved by up to 60%, or was found on only one grid.", "The pure crystal was relaxed in each method, at 0 K and with no thermal expansion. HSE06's was relaxed in r²SCAN with the hybrid's change in the forces and stress added, as found in a supercell of 64 atoms.", "Its harmonic force constants come from moving each atom by ±0.02 Å, in r²SCAN in a supercell of 216 atoms. HSE06's and PBEsol's are those, plus the method's own difference from r²SCAN in 64 atoms. Each supercell has one k-point, away from Γ, and a cutoff of 420 eV. The host's In has its d shell in the PAW core. The dipoles' long-range part has VASP's Born charges in PBEsol, and the electronic permittivity in HSE06 from our DFT code. It's multiplied by 1.01 in HSE06 and 0.86 in PBEsol, as fitted to their distant force constants.", "Its third- and fourth-order constants were fitted to the forces in small, randomly shaken supercells, in r²SCAN and in PBEsol. HSE06 has no fit of its own. It takes r²SCAN's, with the third order multiplied by 1.03, the ratio of the two methods' cubic forces in one shaken supercell.", "The conductivity is the lattice's alone, with three-phonon, four-phonon and natural isotope scattering, and is a mean over directions unless one is named. Relaxation times were summed over a mesh of 29,791 wavevectors, except in the three lowest branches, which our own script summed over 6,000 distinct ones that crowd towards Γ. There the three- and four-phonon rates are interpolated, with the three-phonon ones near Γ calculated on meshes two and four times as fine. For longer waves than were calculated, both are taken to fall as the square of the frequency. What the full solution of the Boltzmann equation adds to the relaxation times' result was taken from a mesh of 9,261 wavevectors, and the tunnelling between branches was added."], "known_error": "This method missed our pass mark against measurements at 300 K. For 11 impurities that give few free carriers, r²SCAN's added thermal resistivity is typically off by a factor of 1.6, either way, where the mark was 1.5. The worst three are off by 2.5 to 3, and the conductivity itself typically by 22%. Of 21 pairs of their samples that differ clearly, 15 are in the right order. A twelfth impurity gave no result. It's much worse for dopants that give free carriers. For five in Si, 3C-SiC and GaN, the measured added resistivity is typically four times r²SCAN's, and can be far more, probably because the carriers' own scattering is left out. So these values aren't those of a crystal with that many free carriers. The change in the force constants is cut off beyond the nearest atoms, in every method alike. Against r²SCAN's own forces for a frozen sound wave, on ten dopants, that put the bonds' part of the scattering off by about 10% in the middle of the acoustic band, and by a typical factor of 1.5 (2.7 at worst) at the lowest frequencies tested, either way. Against published calculations of 12 defects, r²SCAN's added resistivity is within 40% for nine. For three shallow dopants it's about two to four times smaller than theirs, which we haven't explained."}, "results": {"r²SCAN": {"mean_conductivity_at_300_K_without_free_carriers_W_per_m_K": {"pure": 25.3, "1e17 per cm³": 25.3, "1e18 per cm³": 25.3, "1e19 per cm³": 24.8, "1e20 per cm³": 21.5, "1e21 per cm³": 13.2}, "defects_per_cm3_that_lower_it_by": {"a tenth": 5.8e+19, "half": "over 1e21"}, "with_1e20_defects_per_cm3": {"fall_at_300_K_percent": 15, "added_thermal_resistivity_at_300_K_m_K_per_kW": 7.0, "conductivity_at_300_K_with_part_of_the_scattering_W_per_m_K": {"the change of mass alone": 23.7, "the change of the bonds alone": 22.4}, "other_conductivities_W_per_m_K": {"at 200 K": {"pure": 42.9, "with_defects": 33.4}, "at 400 K": {"pure": 17.5, "with_defects": 15.6}, "at 600 K": {"pure": 10.3, "with_defects": 9.65}, "with boundaries that limit free paths to 20 nm, at 300 K": {"pure": 3.37, "with_defects": 3.11}, "with boundaries that limit free paths to 100 nm, at 300 K": {"pure": 7.73, "with_defects": 6.78}, "with boundaries that limit free paths to 1000 nm, at 300 K": {"pure": 16.4, "with_defects": 13.7}}, "below_which_half_of_the_heat_is_carried_by_relaxation_times_at_300_K": {"frequency_THz": {"pure": 1.1}, "free_path_nm": {"pure": 420}}, "mean_scattering_rates_of_phonons_at_300_K_per_ns": {"0.5 THz": {"by_the_defects": 0.013, "by_their_mass_alone": 0.0085, "by_their_bonds_alone": 0.005, "in_the_pure_crystal": 2.8}, "1 THz": {"by_the_defects": 0.49, "by_their_mass_alone": 0.19, "by_their_bonds_alone": 0.35, "in_the_pure_crystal": 5.0}, "1.5 THz": {"by_the_defects": 10, "by_their_mass_alone": 2.4, "by_their_bonds_alone": 8.3, "in_the_pure_crystal": 29}, "2 THz": {"by_the_defects": 11, "by_their_mass_alone": 3.6, "by_their_bonds_alone": 7.7, "in_the_pure_crystal": 100}}}, "lowest_resonance": "none up to 2.8 THz, below which over 90% of the pure crystal's heat is carried", "the_guest's_neighbours": [{"to": "4 In", "distance_Å": 2.69, "stretching_constant_eV_per_Å2": 2.1}], "As's_neighbours_in_the_pure_crystal": [{"to": "4 In", "distance_Å": 2.65, "stretching_constant_eV_per_Å2": 5.2}], "principal_stiffnesses_against_moving_that_atom_alone_eV_per_Å2": {"S": [5.7, 5.7, 5.7], "As in the pure crystal": [9.4, 9.4, 9.4]}}, "HSE06": {"mean_conductivity_at_300_K_without_free_carriers_W_per_m_K": {"pure": 28.4, "1e17 per cm³": 28.4, "1e18 per cm³": 28.4, "1e19 per cm³": 27.8, "1e20 per cm³": 24.2, "1e21 per cm³": 14.7}, "defects_per_cm3_that_lower_it_by": {"a tenth": 6e+19, "half": "over 1e21"}, "with_1e20_defects_per_cm3": {"fall_at_300_K_percent": 15, "added_thermal_resistivity_at_300_K_m_K_per_kW": 6.1, "conductivity_at_300_K_with_part_of_the_scattering_W_per_m_K": {"the change of mass alone": 26.7, "the change of the bonds alone": 25.1}, "other_conductivities_W_per_m_K": {"at 200 K": {"pure": 47.7, "with_defects": 37.5}, "at 400 K": {"pure": 19.9, "with_defects": 17.7}, "at 600 K": {"pure": 11.9, "with_defects": 11.0}, "with boundaries that limit free paths to 20 nm, at 300 K": {"pure": 3.5, "with_defects": 3.23}, "with boundaries that limit free paths to 100 nm, at 300 K": {"pure": 8.21, "with_defects": 7.23}, "with boundaries that limit free paths to 1000 nm, at 300 K": {"pure": 18.0, "with_defects": 15.2}}, "below_which_half_of_the_heat_is_carried_by_relaxation_times_at_300_K": {"frequency_THz": {"pure": 1.1}, "free_path_nm": {"pure": 470}}, "mean_scattering_rates_of_phonons_at_300_K_per_ns": {"0.5 THz": {"by_the_defects": 0.012, "by_their_mass_alone": 0.0075, "by_their_bonds_alone": 0.0045, "in_the_pure_crystal": 2.5}, "1 THz": {"by_the_defects": 0.37, "by_their_mass_alone": 0.16, "by_their_bonds_alone": 0.25, "in_the_pure_crystal": 4.1}, "1.5 THz": {"by_the_defects": 6.5, "by_their_mass_alone": 1.7, "by_their_bonds_alone": 5.1, "in_the_pure_crystal": 23}, "2 THz": {"by_the_defects": 13, "by_their_mass_alone": 4.4, "by_their_bonds_alone": 10, "in_the_pure_crystal": 88}}}, "lowest_resonance": "none up to 2.9 THz, below which over 90% of the pure crystal's heat is carried", "the_guest's_neighbours": [{"to": "4 In", "distance_Å": 2.68, "stretching_constant_eV_per_Å2": 2.0}], "As's_neighbours_in_the_pure_crystal": [{"to": "4 In", "distance_Å": 2.65, "stretching_constant_eV_per_Å2": 5.3}], "principal_stiffnesses_against_moving_that_atom_alone_eV_per_Å2": {"S": [5.8, 5.8, 5.8], "As in the pure crystal": [9.8, 9.8, 9.8]}}, "PBEsol": {"mean_conductivity_at_300_K_without_free_carriers_W_per_m_K": {"pure": 21.6, "1e17 per cm³": 21.6, "1e18 per cm³": 21.5, "1e19 per cm³": 21.1, "1e20 per cm³": 18.3, "1e21 per cm³": 11.6}, "defects_per_cm3_that_lower_it_by": {"a tenth": 5.7e+19, "half": "over 1e21"}, "with_1e20_defects_per_cm3": {"fall_at_300_K_percent": 15, "added_thermal_resistivity_at_300_K_m_K_per_kW": 8.2, "conductivity_at_300_K_with_part_of_the_scattering_W_per_m_K": {"the change of mass alone": 20.2, "the change of the bonds alone": 19.0}, "other_conductivities_W_per_m_K": {"at 200 K": {"pure": 37.1, "with_defects": 28.8}, "at 400 K": {"pure": 14.6, "with_defects": 13.0}, "at 600 K": {"pure": 8.51, "with_defects": 7.96}, "with boundaries that limit free paths to 20 nm, at 300 K": {"pure": 3.21, "with_defects": 2.93}, "with boundaries that limit free paths to 100 nm, at 300 K": {"pure": 7.06, "with_defects": 6.1}, "with boundaries that limit free paths to 1000 nm, at 300 K": {"pure": 14.2, "with_defects": 11.9}}, "below_which_half_of_the_heat_is_carried_by_relaxation_times_at_300_K": {"frequency_THz": {"pure": 1.0}, "free_path_nm": {"pure": 360}}, "mean_scattering_rates_of_phonons_at_300_K_per_ns": {"0.5 THz": {"by_the_defects": 0.015, "by_their_mass_alone": 0.01, "by_their_bonds_alone": 0.0056, "in_the_pure_crystal": 3.2}, "1 THz": {"by_the_defects": 0.78, "by_their_mass_alone": 0.26, "by_their_bonds_alone": 0.62, "in_the_pure_crystal": 7.5}, "1.5 THz": {"by_the_defects": 24, "by_their_mass_alone": 4.0, "by_their_bonds_alone": 20, "in_the_pure_crystal": 40}, "2 THz": {"by_the_defects": 17, "by_their_mass_alone": 4.0, "by_their_bonds_alone": 12, "in_the_pure_crystal": 110}}}, "lowest_resonance": "none up to 2.6 THz, below which over 90% of the pure crystal's heat is carried", "the_guest's_neighbours": [{"to": "4 In", "distance_Å": 2.68, "stretching_constant_eV_per_Å2": 2.2}], "As's_neighbours_in_the_pure_crystal": [{"to": "4 In", "distance_Å": 2.65, "stretching_constant_eV_per_Å2": 5.2}], "principal_stiffnesses_against_moving_that_atom_alone_eV_per_Å2": {"S": [5.6, 5.6, 5.6], "As in the pure crystal": [9.1, 9.1, 9.1]}}}, "agreement": "At 300 K, 1e20 of these defects per cm³ lower the mean conductivity by 15% in r²SCAN, 15% in HSE06 and 15% in PBEsol. So the methods roughly agree on the added resistivity, whose largest value is 1.35 times the smallest. Beside that of the As that it replaces, the guest's mean stiffness is 40% lower in r²SCAN, 41% lower in HSE06 and 38% lower in PBEsol. In every method the change of the bonds alone scatters more than that of mass. None of them has a resonance in the range that was searched.", "structure": {"host": {"cell_in_Å": {"r²SCAN": {"a": 6.131}, "HSE06": {"a": 6.109}, "PBEsol": {"a": 6.123}}, "sites_in_r²SCAN": [["In", "4a", 0.0, 0.0, 0.0], ["As", "4c", 0.25, 0.25, 0.25]], "starting_structure": "a measured one from the Crystallography Open Database"}, "the_guest's_place_in_r²SCAN_as_fractions_of_the_cell": [0.25, 0.25, 0.25], "nearby_atoms_in_r²SCAN_in_Å_from_the_guest_with_x_along_a_and_y_in_the_plane_of_a_and_b": [["S", 0.0, 0.0, 0.0], ["In", -1.56, -1.56, -1.55], ["In", 1.55, 1.55, -1.55], ["In", 1.55, -1.56, 1.56], ["In", -1.56, 1.55, 1.56], ["As", 3.05, 3.05, 0.02], ["As", -3.06, -3.06, 0.02], ["As", -3.05, 0.02, -3.05], ["As", -0.02, 3.05, -3.05], ["As", 3.05, 0.02, 3.05], ["As", -0.02, -3.06, 3.06], ["As", 3.05, -3.05, -0.02], ["As", 0.02, -3.05, -3.05], ["As", 3.05, -0.02, -3.05], ["As", -3.05, 3.05, -0.02], ["As", -3.06, -0.02, 3.06], ["As", 0.02, 3.05, 3.05]]}, "notes": {"on all the methods": ["These values are for this defect alone, spread at random, with no clusters or precipitates. The higher concentrations may be far more than the crystal can dissolve.", "A charged defect comes with free carriers or with other defects that balance its charge, and their own scattering is left out, as is any heat that carriers conduct. For a shallow dopant, the free carriers can scatter more than the dopant does.", "The charge's pull on the ions is included only within the supercell. In 16 tests in r²SCAN, carrying it on to 11 Å by Coulomb's law typically raised the added resistivity by about 10% (from −4 to +21%), so it's probably a little low here, unless other charges screen that pull. The rates at the lowest frequencies typically rose by half, and at most nearly threefold, while some others fell. In 56 more tests it moved the lowest resonance by over 10% in about a tenth, and at most by a factor of two.", "Spin–orbit coupling is left out.", "In r²SCAN, the added resistivity at 1e20 per cm³ changes by 1.5% without the finest mesh of wavevectors, by relaxation times, and by 6.3% if the second neighbours' own force constants come from the strain alone.", "The pure crystal's band gap closes, or nearly so, at Γ in r²SCAN and PBEsol. The supercells' k-points avoid Γ, and have a gap.", "The pure crystal's own force constants and scattering rates were calculated once beforehand, in 125 core-hours, which the runs below leave out.", "VASP prints its BRMIX warning once in a charged cell's first, rough run, since that starts from neutral atoms' density. That one is harmless."]}, "run_times": ["r²SCAN relaxation in VASP, 3 runs (64 to 216 atoms): 450 to 1,576 s each on 32 vCPUs (AMD EPYC).", "r²SCAN relaxation in VASP (64 atoms): 79 s on 16 vCPUs (AMD EPYC).", "r²SCAN force constants in VASP (64 atoms): 628 s on 16 vCPUs (Intel Xeon).", "the change in the force constants, and the supercell's stability, 4 runs: 1 to 2 s each on 4 vCPUs (Intel Xeon).", "r²SCAN force constants in VASP, 2 runs (216 atoms): 1,328 to 1,371 s each on 32 vCPUs (AMD EPYC, Intel Xeon).", "the T-matrix, and the Boltzmann equation in phono3py, 3 runs: 323 to 345 s each on 16 vCPUs (AMD EPYC, Intel Xeon).", "the scattering's phase shifts, for any resonances, 3 runs: 87 to 98 s each on 16 vCPUs (AMD EPYC, Intel Xeon).", "HSE06 relaxation in VASP (64 atoms): 430 s on 16 vCPUs (AMD EPYC).", "HSE06 force constants in VASP (64 atoms): 1,938 s on 16 vCPUs (AMD EPYC).", "PBEsol relaxation in VASP (64 atoms): 144 s on 16 vCPUs (AMD EPYC).", "PBEsol force constants in VASP (64 atoms): 238 s on 16 vCPUs (AMD EPYC)."]}